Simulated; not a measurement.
{"formula": "ErPO4", "space_group": "I4_1/amd", "property": "relaxed structure and ground state", "method": {"name": "B3LYP", "program": "our DFT code", "in_general": "The crystal is relaxed with density functional theory in our DFT code, a plane-wave PAW code, using B3LYP, a hybrid functional that was fitted to molecules, with a fifth of exact exchange, with spin. DFT starts from a learned potential's guess (PET-MAD or PET-OMat) where that lies near the starting structure, and from the starting structure too where the guess goes far. A few collinear magnetic orders are tried wherever a moment survives, and the relaxation keeps the starting symmetry unless such an order lowers it. All this is at 0 K, for perfectly ordered crystals, without zero-point energy, spin–orbit coupling, a Hubbard U or long-range dispersion forces. Here r²SCAN relaxes each crystal first and searches its magnetic orders. B3LYP then relaxes it again on a coarser k-mesh, and its energy is corrected to the usual mesh by the change that r²SCAN shows between the two. In HSE06, where we tested it, that leaves an error of about 2 meV per atom in an insulator, and up to 20 in a metal. Where both functionals give a crystal no moments and a gap of over 0.15 eV, and r²SCAN shows that the coarser mesh displaces its structure, that is corrected in the same way.", "caveats": ["Holding 4f in the core can leave false steps in formation energy against La and Lu, which keep it in the valence. We haven't measured them in B3LYP. A frozen 4f shell overstates the lanthanides' contraction. In our r²SCAN tests against measured cells, insulators' volumes were typically 2% too large with Pr or Nd and 1 to 2% too small with Dy to Tm, against 0.5% too large with Y, La or Lu.", "Our PAW files hold the 4f electrons of Er in the core, as those of a trivalent ion, so its 4f moments and levels are left out unless a method treats that shell by name."]}, "notes": ["Er is calculated as trivalent, with its 4f electrons held in the core, so their moment and levels are left out. Its PAW file is pslibrary's, regenerated by Quantum ESPRESSO 7.5's atomic code with an added f projector that was set by agreement with VASP.", "Holding 4f in the core can leave false steps in formation energy against La and Lu, which keep it in the valence. We haven't measured them in B3LYP. A frozen 4f shell overstates the lanthanides' contraction. In our r²SCAN tests against measured cells, insulators' volumes were typically 2% too large with Pr or Nd and 1 to 2% too small with Dy to Tm, against 0.5% too large with Y, La or Lu."], "structure": {"origin_choice": 2, "cell": {"a": 6.898, "c": 6.018}, "sites": [["Er", "4a", 0, 0.75, 0.125], ["P", "4b", 0, 0.25, 0.375], ["O", "16h", 0, 0.0757, 0.2144]], "relaxed_in": "B3LYP", "starting_structure": "a measured one from the Crystallography Open Database", "before_relaxation": {"space_group": "I4_1/amd", "origin_choice": 2, "cell": {"a": 6.851, "c": 5.997}, "sites": [["Er", "4a", 0, 0.75, 0.125], ["P", "4b", 0, 0.25, 0.375], ["O", "16h", 0, 0.0743, 0.216]]}}, "values": {"volume_Å3_per_atom": 11.93, "density_g_per_cm3": 6.08, "band_gap_eV": 8.23, "least_direct_gap_eV": 8.23, "magnetic_order_without_4f_moments": "none"}, "measured": ["Measured at an unlisted temperature: a = 6.851 Å and c = 5.997 Å (Ni et al., American Mineralogist 80, 21, 1995; COD 9001658). The relaxed volume is 1.7% larger. In the measured cell, the relaxed fractional coordinates put every atom within 0.02 Å of its measured place."], "notes_on_the_results": {"notes": ["Relaxed ErPO₄: space group I4_1/amd, 12 atoms in the primitive cell, 11.93 Å³ per atom, 6.08 g/cm³", "Neighbours: Er has 8 O (4 at 2.31 and 4 at 2.37 Å) [distorted ErO₈ triangular dodecahedron]. P has 4 O at 1.54 Å. O has 1 P at 1.54 Å and 2 Er at 2.31 and 2.37 Å. The shortest Er–Er distance is 3.76 Å.", "Formation energy: −3.278 eV per atom, from hcp Er (space group P6_3/mmc), black P (space group Cmce; measured enthalpies usually start from red P or else from white P, which lies higher) and O₂ molecules.", "Magnetism: no moments. Er's 4f moment is left out, since its 4f electrons are held in the core.", "r²SCAN had relaxed the crystal to 11.62 Å³ per atom.", "Band gap (B3LYP): 8.23 eV, direct, at Γ. On this structure r²SCAN's gap is 6.74 eV, and direct."]}, "run_times": {"this_calculation": ["Our DFT code, r²SCAN single point, 4 runs (12 atoms): from 6 s (4×4×4 k-mesh, spin-polarised) to 11 s (256 k-points) on 4 vCPUs (Intel Xeon), summing to 33 s.", "Our DFT code, r²SCAN relaxation (12 atoms, 4×4×4 k-mesh, 6 steps): 11 s on 4 vCPUs (Intel Xeon).", "Our DFT code, B3LYP relaxation (12 atoms, 3×3×3 k-mesh, 6 steps): 54 s on 16 vCPUs (Intel Xeon).", "Our DFT code, r²SCAN single point with band energies, 3 runs (12 atoms, 4×4×4 k-mesh): from 7 s (bands at 9 k-points) to 13 s (bands at 60 k-points) on 4 vCPUs (Intel Xeon), summing to 27 s.", "Our DFT code, B3LYP single point with band energies (12 atoms, 32 k-points, bands at 2 k-points): 16 s on 16 vCPUs (Intel Xeon).", "Together these used 23 vCPU-minutes."]}}